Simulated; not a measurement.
{"series": "Ions by the loss of NMe2 from GeH₃₋ₙ(NMe2)ₙ, in the gas", "what_changes": "the number of H ligands that NMe2 replaces, n", "about": "These values are gathered from the members' own records, and the series may have further members that aren't given here. A pair of members is compared in the methods that have both. The methods disagree on it if two put it in opposite orders, each by more than any stated margin, and it's otherwise too close to tell if one is within that margin. Signs are counted likewise. A percentage is null where the mean size is within the margin. Agreement between methods doesn't show that they're right.", "quantities": [{"quantity": "the threshold at 0 K of dissociative attachment, with the electron on what is lost, in eV", "methods_and_checks": ["A threshold is the least energy that an electron has to bring for the parts at rest, with no barrier or resonance calculated, and a negative one means that the step gives out energy. Single points in PySCF, in a triple-zeta basis with diffuse functions (quadruple zeta for CCSD(T)), on ωB97X-D3(BJ) structures, with a shared spin–orbit shift and, unless the value is vertical, zero-point energy. A member may never have been made. Each ion has the lowest form that any start reached. Other isomers weren't searched for, and may lie lower. Thresholds of attachment aren't checked against measurements."], "members": [{"member": "e⁻ + GeH2(NMe2) → GeH2 + NMe2⁻", "ωB97M-V": 1.54, "PBE0-D3(BJ)": 1.73, "r²SCAN-D4": 1.75, "B2GP-PLYP-D3(BJ)": 1.73, "CCSD(T)": 1.62}, {"member": "e⁻ + GeH(NMe2)2 → GeH(NMe2) + NMe2⁻", "ωB97M-V": 0.73, "PBE0-D3(BJ)": 0.88, "r²SCAN-D4": 0.86, "B2GP-PLYP-D3(BJ)": 0.83, "CCSD(T)": 0.77}, {"member": "e⁻ + Ge(NMe2)3 → Ge(NMe2)2 + NMe2⁻", "ωB97M-V": 0.53, "PBE0-D3(BJ)": 0.66, "r²SCAN-D4": 0.64, "B2GP-PLYP-D3(BJ)": 0.62}], "agreement": {"margin": 0.05, "all methods": {"on_each_member's_sign": {"agree": 3, "disagree": 0}, "on_each_pair's_order": {"agree": 3, "disagree": 0}}, "PBE0-D3(BJ) against ωB97M-V": {"on_each_member's_sign": {"agree": 3, "disagree": 0}, "on_each_pair's_order": {"agree": 3, "disagree": 0}, "mean_difference": 0.157, "mean_absolute_difference_as_percent_of_the_mean_size": 16.8, "mean_absolute_difference_in_changes_between_members_as_percent_of_their_mean_size": 5.9}, "r²SCAN-D4 against ωB97M-V": {"on_each_member's_sign": {"agree": 3, "disagree": 0}, "on_each_pair's_order": {"agree": 3, "disagree": 0}, "mean_difference": 0.15, "mean_absolute_difference_as_percent_of_the_mean_size": 16.1, "mean_absolute_difference_in_changes_between_members_as_percent_of_their_mean_size": 9.9}, "B2GP-PLYP-D3(BJ) against ωB97M-V": {"on_each_member's_sign": {"agree": 3, "disagree": 0}, "on_each_pair's_order": {"agree": 3, "disagree": 0}, "mean_difference": 0.127, "mean_absolute_difference_as_percent_of_the_mean_size": 13.6, "mean_absolute_difference_in_changes_between_members_as_percent_of_their_mean_size": 9.9}, "CCSD(T) against ωB97M-V": {"on_each_member's_sign": {"agree": 2, "disagree": 0}, "on_each_pair's_order": {"agree": 1, "disagree": 0}, "mean_difference": 0.06, "mean_absolute_difference_as_percent_of_the_mean_size": 5.3, "mean_absolute_difference_in_changes_between_members_as_percent_of_their_mean_size": 4.9}}}, {"quantity": "the threshold at 0 K of dissociative ionisation, in eV", "methods_and_checks": ["A threshold is the least energy that an electron has to bring for the parts at rest, with no barrier or resonance calculated, and a negative one means that the step gives out energy. Single points in PySCF, in a triple-zeta basis with diffuse functions (quadruple zeta for CCSD(T)), on ωB97X-D3(BJ) structures, with a shared spin–orbit shift and, unless the value is vertical, zero-point energy. A member may never have been made. Each ion has the lowest form that any start reached. Other isomers weren't searched for, and may lie lower. The check that follows covers only the members that are marked as within it. On 16 measured thresholds of dissociative ionisation (of halomethanes, three hydrides and three carbonyls), ωB97M-V is off by a mean of 0.25 eV (2.1%), which passes the limit of 3% that was set beforehand, as do its trends."], "members": [{"member": "e⁻ + GeH2(NMe2) → GeH2⁺ (as loosely held pieces) + NMe2 + 2 e⁻", "note": "GeH2⁺ has 2 stretched or broken Ge–H bonds (2.19 Å) and 1 new H–H contact at a bonding distance (0.77 Å). Without the long bonds, its pieces are Ge (Hirshfeld charge +0.82) and H2 (Hirshfeld charge +0.18). So this value isn't comparable with an intact ion's.", "ωB97M-V": 10.74, "PBE0-D3(BJ)": 10.93, "r²SCAN-D4": 11.06, "B2GP-PLYP-D3(BJ)": 10.93, "CCSD(T)": 11.02}, {"member": "e⁻ + GeH(NMe2)2 → GeH(NMe2)⁺ + NMe2 + 2 e⁻", "ωB97M-V": 9.53, "PBE0-D3(BJ)": 9.5, "r²SCAN-D4": 9.44, "B2GP-PLYP-D3(BJ)": 9.53, "CCSD(T)": 9.62}, {"member": "e⁻ + Ge(NMe2)3 → Ge(NMe2)2⁺ + NMe2 + 2 e⁻", "ωB97M-V": 8.34, "PBE0-D3(BJ)": 8.26, "r²SCAN-D4": 8.15, "B2GP-PLYP-D3(BJ)": 8.4}], "agreement": {"margin": 0.05, "all methods": {"on_each_member's_sign": {"agree": 3, "disagree": 0}, "on_each_pair's_order": {"agree": 3, "disagree": 0}}, "PBE0-D3(BJ) against ωB97M-V": {"on_each_member's_sign": {"agree": 3, "disagree": 0}, "on_each_pair's_order": {"agree": 3, "disagree": 0}, "mean_difference": 0.0267, "mean_absolute_difference_as_percent_of_the_mean_size": 1.0, "mean_absolute_difference_in_changes_between_members_as_percent_of_their_mean_size": 11.2}, "r²SCAN-D4 against ωB97M-V": {"on_each_member's_sign": {"agree": 3, "disagree": 0}, "on_each_pair's_order": {"agree": 3, "disagree": 0}, "mean_difference": 0.0133, "mean_absolute_difference_as_percent_of_the_mean_size": 2.1, "mean_absolute_difference_in_changes_between_members_as_percent_of_their_mean_size": 21.2}, "B2GP-PLYP-D3(BJ) against ωB97M-V": {"on_each_member's_sign": {"agree": 3, "disagree": 0}, "on_each_pair's_order": {"agree": 3, "disagree": 0}, "mean_difference": 0.0833, "mean_absolute_difference_as_percent_of_the_mean_size": 0.9, "mean_absolute_difference_in_changes_between_members_as_percent_of_their_mean_size": 7.9}, "CCSD(T) against ωB97M-V": {"on_each_member's_sign": {"agree": 2, "disagree": 0}, "on_each_pair's_order": {"agree": 1, "disagree": 0}, "mean_difference": 0.185, "mean_absolute_difference_as_percent_of_the_mean_size": 1.8, "mean_absolute_difference_in_changes_between_members_as_percent_of_their_mean_size": 15.7}}}, {"quantity": "the threshold at 0 K of dissociative attachment, with the electron on what remains, in eV", "methods_and_checks": ["A threshold is the least energy that an electron has to bring for the parts at rest, with no barrier or resonance calculated, and a negative one means that the step gives out energy. Single points in PySCF, in a triple-zeta basis with diffuse functions (quadruple zeta for CCSD(T)), on ωB97X-D3(BJ) structures, with a shared spin–orbit shift and, unless the value is vertical, zero-point energy. A member may never have been made. Each ion has the lowest form that any start reached. Other isomers weren't searched for, and may lie lower. Thresholds of attachment aren't checked against measurements."], "members": [{"member": "e⁻ + GeH2(NMe2) → GeH2⁻ + NMe2", "ωB97M-V": 1.0, "PBE0-D3(BJ)": 0.97, "r²SCAN-D4": 0.86, "B2GP-PLYP-D3(BJ)": 1.16, "CCSD(T)": 1.07}, {"member": "e⁻ + GeH(NMe2)2 → GeH(NMe2)⁻ + NMe2", "ωB97M-V": 0.97, "PBE0-D3(BJ)": 0.95, "r²SCAN-D4": 0.86, "B2GP-PLYP-D3(BJ)": 1.1, "CCSD(T)": 1.05}, {"member": "e⁻ + Ge(NMe2)3 → Ge(NMe2)2⁻ + NMe2", "ωB97M-V": 0.97, "PBE0-D3(BJ)": 0.94, "r²SCAN-D4": 0.86, "B2GP-PLYP-D3(BJ)": 1.08}], "agreement": {"margin": 0.05, "all methods": {"on_each_member's_sign": {"agree": 3, "disagree": 0}, "on_each_pair's_order": {"agree": 0, "disagree": 0, "too_close_to_tell": 3}}, "PBE0-D3(BJ) against ωB97M-V": {"on_each_member's_sign": {"agree": 3, "disagree": 0}, "on_each_pair's_order": {"agree": 0, "disagree": 0, "too_close_to_tell": 3}, "mean_difference": -0.0267, "mean_absolute_difference_as_percent_of_the_mean_size": 2.7, "mean_absolute_difference_in_changes_between_members_as_percent_of_their_mean_size": null}, "r²SCAN-D4 against ωB97M-V": {"on_each_member's_sign": {"agree": 3, "disagree": 0}, "on_each_pair's_order": {"agree": 0, "disagree": 0, "too_close_to_tell": 3}, "mean_difference": -0.12, "mean_absolute_difference_as_percent_of_the_mean_size": 12.2, "mean_absolute_difference_in_changes_between_members_as_percent_of_their_mean_size": null}, "B2GP-PLYP-D3(BJ) against ωB97M-V": {"on_each_member's_sign": {"agree": 3, "disagree": 0}, "on_each_pair's_order": {"agree": 0, "disagree": 0, "too_close_to_tell": 3}, "mean_difference": 0.133, "mean_absolute_difference_as_percent_of_the_mean_size": 13.6, "mean_absolute_difference_in_changes_between_members_as_percent_of_their_mean_size": null}, "CCSD(T) against ωB97M-V": {"on_each_member's_sign": {"agree": 2, "disagree": 0}, "on_each_pair's_order": {"agree": 0, "disagree": 0, "too_close_to_tell": 1}, "mean_difference": 0.075, "mean_absolute_difference_as_percent_of_the_mean_size": 7.6, "mean_absolute_difference_in_changes_between_members_as_percent_of_their_mean_size": null}}}]}